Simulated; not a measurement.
{"formula": "HgIn2Te4", "space_group": "I-42m", "property": "relaxed structure and ground state", "method": {"name": "PBEsol", "program": "VASP 6.6.1", "in_general": "The crystal is relaxed with density functional theory in VASP, a plane-wave PAW code, using PBEsol, a GGA functional, with spin. DFT starts from a learned potential's guess (PET-MAD or PET-OMat) where that lies near the starting structure, and from the starting structure too where the guess goes far. A few collinear magnetic orders are tried wherever a moment survives, and the relaxation keeps the starting symmetry unless such an order lowers it. All this is at 0 K, for perfectly ordered crystals, without zero-point energy, spin–orbit coupling, a Hubbard U or long-range dispersion forces. VASP gives the energies, forces and stresses, and our own optimiser moves the atoms and the cell, with the stress corrected for the finite cutoff.", "caveats": ["Spin–orbit coupling, which is left out, may narrow or close this gap. In our tests on 257 tellurides, pooled over methods from PBE and r²SCAN to hybrids and G₀W₀, it took 0.2 eV off the gap in the median, and up to 0.6.", "Two orderings of Hg and In have been reported. This is the one in I-42m, and the one in I-4 is calculated apart."]}, "values": {"volume_Å3_per_atom": 34.24, "density_g_per_cm3": 6.52, "formation_energy_eV_per_atom": -0.254, "band_gap_eV": 0.37, "least_direct_gap_eV": 0.37, "magnetic_order": "none"}, "structure": {"cell": {"a": 6.194, "c": 12.495}, "sites": [["Hg", "2a", 0, 0, 0], ["In", "4d", 0, 0.5, 0.25], ["Te", "8i", 0.2824, 0.2824, 0.1104]], "relaxed_in": "PBEsol", "starting_structure": "a guess, made by ordering Hg and In as in a defect stannite, in the cell of an entry of the Crystallography Open Database", "before_relaxation": {"space_group": "I-42m", "cell": {"a": 6.186, "c": 12.37}, "sites": [["Hg", "2a", 0, 0, 0], ["In", "4d", 0, 0.5, 0.25], ["Te", "8i", 0.273, 0.273, 0.113]]}}, "notes_on_the_results": {"notes": ["Relaxed HgIn₂Te₄: space group I-42m, 7 atoms in the primitive cell, 34.24 Å³ per atom, 6.52 g/cm³", "Neighbours: Hg has 4 Te at 2.83 Å [HgTe₄ tetrahedron, angles 104 to 122°]. In has 4 Te at 2.81 Å [InTe₄ tetrahedron, angles 103 to 113°]. Te has 2 In at 2.81 Å and 1 Hg at 2.83 Å.", "Formation energy: −0.254 eV per atom, from solid Hg (space group R-3m), tetragonal In (space group I4/mmm) and trigonal Te (space group P3_121).", "Magnetism: no moments survive from a start with parallel spins.", "Band gap (PBEsol): 0.37 eV, direct, at Γ. Spin–orbit coupling, which is left out, may narrow or close this gap. In our tests on 257 tellurides, pooled over methods from PBE and r²SCAN to hybrids and G₀W₀, it took 0.2 eV off the gap in the median, and up to 0.6."]}, "run_times": {"this_calculation": ["The learned potential PET-MAD, first guess at the structure, which DFT may not use (7 atoms): 16 s on 4 vCPUs (AMD EPYC).", "VASP, PBEsol single point, 3 runs (7 atoms): from 18 s (75 k-points) to 36 s (128 k-points) on 16 vCPUs, summing to 74 s.", "The learned potential PET-OMat, finite-difference Hessian to precondition DFT's relaxation (7 atoms): 10 s on 4 vCPUs (AMD EPYC).", "VASP, PBEsol relaxation (7 atoms, 36 k-points, 4 steps): 86 s on 16 vCPUs (AMD EPYC).", "VASP, PBEsol single point with band energies (7 atoms, 75 k-points, bands at 96 k-points): 79 s on 16 vCPUs (AMD EPYC).", "Together these used 65 vCPU-minutes."]}}